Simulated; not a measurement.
{"step": "ZrCp2Cl2* + Al(CH3)2* → ZrCp2Cl* + Al(CH3)2Cl*", "abbreviations": {"Cp": "cyclopentadienyl, C5H5"}, "face": "D0₂₃-ZrAl₃(110)", "about": "Part of a network of reactions for the thermal atomic layer deposition of ZrAl3 on itself. The slab was cut from the crystal at rev-vdW-DF2's lattice (a = 4.007, c = 17.296 Å), and is 8.6 Å thick, with its lowest 57% of atoms held and Al outermost. In rev-vdW-DF2 it had the lowest surface energy of 26 endings of 5 low-index faces that aren't polar, each in its smallest cell, at chemical potentials midway between those of the film's equilibria with its two neighbouring solids. In rev-vdW-DF2's tests of this slab with Cl, CO and an adatom, a finer k-mesh than the energies' moved an energy of adsorption by up to 0.03 eV (1.9%), a wider cell (where the site was the same) by 0.01 eV (0.7%), and more held layers by 0.05 eV (3.6%), where the percentages are of those energies' mean size. The film is taken to be this form of the crystal, though it may grow in another, or be amorphous.", "method": "Plane-wave PAW DFT in our DFT code. rev-vdW-DF2 made the structures and vibrations, from starts that learned potentials proposed, and r²SCAN+rVV10, optB88-vdW and RPBE are single points on those structures. optB88-vdW is close kin to rev-vdW-DF2, so their agreement shows little, and RPBE has no dispersion, so it binds large fragments too weakly. A star marks what is adsorbed. Each fragment is alone in its cell on a clean face, where a film that grows is crowded and rough. Energies are electronic, with no zero-point energy unless they say so. The slab is Al110Zr30, with its lowest 80 atoms held, in a cell of 2.45 nm² by 30 Å, with a dipole correction. Its k-mesh is 2×2 shifted for structures and 2×2 shifted for energies, which are extrapolated from a Gaussian smearing of 0.2 eV. Each energy had a search for lower electronic states. rev-vdW-DF2's also tested for a magnet, and the other methods have spin only where it found one. Wavenumbers are with the slab held still, so by the reduced mass the stretch of a bond to one of its atoms is too low, by up to about half where that atom is much the lighter. Reactants and products are each at their lowest found, and apart, from runs that aren't among those timed here. For a metal complex that any cycle doses, a whole silane, H2, O2, O3 and N2O, that is only among the forms in which it lands from the gas. Atoms count as bonded within 1.22 times the sum of their covalent radii plus 0.1 Å, and hollows of different stacking aren't told apart.", "search": "The learned potential PET-MAD began 18 scans and 40 guesses with the bonds half made, and refined the lowest, which it also tried at 24 other places. Another learned potential climbed from 32 copies of the lowest tops. DFT tried 3 of the lowest paths, and a lower one may exist. Moves between sites and conformers are taken to be faster than the step. One calculator jumped between all these structures, which is the likely cause of any warning on its trajectory's energy.", "known_errors": ["Against 15 barriers of small molecules on Ru, Rh, Ir and NiAl, derived from measurements (three are those of functionals that match molecular beams, one of them RPBE), the mean absolute error was 0.41 eV (46% of the mean size) in rev-vdW-DF2, 0.50 (55%) in r²SCAN+rVV10, 0.35 (39%) in optB88-vdW and 0.16 (18%) in RPBE. On average rev-vdW-DF2 put the 7 from the gas 0.56 eV (77%) too low, the 5 splittings on the surface 0.29 eV (31%) too low and the 3 recombinations 0.28 eV (22%) too high. In rev-vdW-DF2, 29 differences between them of over 0.2 eV (0.87 on average) were 58% off, and 86% had the right sign. So rev-vdW-DF2 missed our pass mark (0.2 eV and 25%, with differences under 50% off and 85% right in sign). RPBE met it. Trends between faces are barely tested. No measured case had a halogen, a precursor or a large ligand, or was on Mo or a silicide.", "In all 26 whole reactions that were checked against tabulated enthalpies (of metal halides, carbonyls and RuO₄), all four methods put the way from the gaseous precursor to the film too far uphill, by a mean 1.6 to 1.9 eV a molecule (47% to 57% of the mean size). Their spread doesn't show this error, and how it's shared among the steps is unknown.", "A random 162 steps were searched again on PET-MAD alone, about three times as hard and from another seed. In rev-vdW-DF2 its top was over 0.1 eV lower (about 14% of a typical barrier) in 24, and that much higher in 11. Only 10 of the lower ones were converged saddles that lead to the products, and those were at most 0.5 eV lower.", "As a test of the program alone, VASP made r²SCAN+rVV10 single points on the same structures for 1099 steps of smaller fragments without spin. Its barriers differed from our DFT code's by a mean 0.004 eV (0.6% of their mean size), and by at most 0.03."], "outcome": "On the lowest proposed path DFT couldn't converge this step's saddle, so the barrier is only an estimate, which may be too high or too low. The top is no stationary point: DFT relaxed it with its reacting coordinates held where PET-MAD's path was highest, and with springs on any other bond within the adsorbate that was about to part. Its distances from the slab were held too, as a first relaxation slid away from that point or was otherwise unsound. ", "reaction_energy_eV": {"rev-vdW-DF2": -0.56, "r²SCAN+rVV10": -0.52, "optB88-vdW": -0.55, "RPBE": -0.23, "range": "0.33 eV, 71% of their mean size (0.04 eV without RPBE)", "signs": "agree"}, "in_rev-vdW-DF2": {"apart": {"ZrCp2Cl2*": "Cl to 1 Al (×2)", "Al(CH3)2*": "Al to 3 Al and 1 Zr; C to 1 Al", "Al(CH3)2Cl*": "Al to 3 Al and 1 Zr; C to 1 Al; Cl to 1 Al", "ZrCp2Cl*": "Zr to 1 Al; Cl to 1 Al"}, "at_the_top": {"bonds_to_the_slab_Å": {"Cl22–Al(s)": [2.4], "Cl23–Al(s)": [2.42], "Al24–Al(s)": [2.67, 3.0, 3.04, 3.17], "Al24–Zr(s)": [2.85], "C29–Al(s)": [2.12]}, "own_bonds_Å": {"Zr1–C2": 2.47, "Zr1–C4": 2.5, "C2–C4": 1.43, "Zr1–C6": 2.5, "C4–C6": 1.42, "Zr1–C8": 2.48, "C6–C8": 1.42, "Zr1–C10": 2.47, "C2–C10": 1.43, "C8–C10": 1.43, "Zr1–C12": 2.45, "Zr1–C14": 2.47, "C12–C14": 1.42, "Zr1–C16": 2.51, "C14–C16": 1.43, "Zr1–C18": 2.52, "C16–C18": 1.42, "Zr1–C20": 2.48, "C12–C20": 1.43, "C18–C20": 1.42, "Zr1–Cl23": 2.61, "Cl22–Al24": 2.46, "Al24–C25": 1.98, "Al24–C29": 2.41}, "bader_charge_e": -1.26, "bader_charges_e": {"Zr1": 1.8, "C2": -0.17, "C4": -0.14, "C6": -0.16, "C8": -0.16, "C10": -0.15, "C12": -0.16, "C14": -0.16, "C16": -0.14, "C18": -0.15, "C20": -0.16, "Cl22": -0.9, "Cl23": -0.82, "Al24": 1.19, "C25": -0.7, "C29": -0.84}, "work_function_eV": {"clean": 4.21, "with_it": 3.59}, "d_band_centre_of_the_bonded_atoms_when_clean_eV": 1.24, "moment_of_the_cell_μB": 0.79, "largest_move_of_a_slab_atom_Å": 0.2}}, "notes": ["ZrCp2Cl2* is taken as it lands from the gas, with no full bond from its Zr to the slab. A form with one may be much lower, and may be the one in which it lands on another face.", "Whatever has over nine atoms other than H is in a wider cell than the rest. Each energy is taken against its own cell's clean slab."], "run_times": ["a search for a fragment's poses with the learned potential PET-MAD (163 atoms): 2,046 s on 16 vCPUs (AMD EPYC).", "a search for a step's saddles with the learned potential PET-MAD (172 atoms): 4,445 s on 16 vCPUs (AMD EPYC).", "rev-vdW-DF2 search for a saddle and its ends in our DFT code, with the learned potential PET-MAD choosing the steps, 3 runs (172 atoms): 5,464 to 24,478 s each on 16 vCPUs (AMD EPYC, Intel Xeon).", "rev-vdW-DF2 relaxation of a slab in our DFT code (140 atoms): 65 s on 16 vCPUs (AMD EPYC).", "rev-vdW-DF2 single point on a slab in our DFT code, with a search for lower electronic states, 3 runs (140 to 172 atoms): 97 to 888 s each on 16 vCPUs (Intel Xeon).", "r²SCAN+rVV10 single point on a slab in our DFT code, with a search for lower electronic states, 2 runs (140 to 172 atoms): 175 to 2,295 s each on 16 vCPUs (AMD EPYC, Intel Xeon).", "optB88-vdW single point on a slab in our DFT code, with a search for lower electronic states, 2 runs (140 to 172 atoms): 56 to 322 s each on 16 vCPUs (AMD EPYC).", "RPBE single point on a slab in our DFT code, with a search for lower electronic states, 2 runs (140 to 172 atoms): 41 to 483 s each on 16 vCPUs (AMD EPYC, Intel Xeon).", "searches for saddles and their ends with a learned potential, and not DFT (172 atoms): 29 s on one shared H100.", "rev-vdW-DF2 relaxation of a held top in our DFT code, with the learned potential PET-MAD choosing the steps, 2 runs (172 atoms): 406 to 813 s each on 16 vCPUs (AMD EPYC, Intel Xeon).", "rev-vdW-DF2 force constants of an adsorbate by finite differences in our DFT code, 6 runs (172 atoms): 1,859 to 5,634 s each on 16 vCPUs (AMD EPYC, Intel Xeon)."]}